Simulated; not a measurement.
{"formula": "Cs2CaZn3F12", "space_group": "R-3m", "property": "plasma frequency and Fermi velocity", "method": {"name": "r²SCAN", "program": "The DFT code and BoltzTraP2 26.3.1", "known_error": "In our tests on 28 metals, its plasma frequencies missed the measured ones by 13% in the median and were mostly too high, most of all in the magnets Fe and FeSn, at 1.7 and 2.6 times the measured."}, "notes": ["BoltzTraP2 interpolated the bands from 198 irreducible k-points. The sums over the Fermi surface are at 300 K, without spin–orbit coupling. The plasma frequency is Drude's, unscreened. All electrons are taken to have one mean free path λ, which isn't calculated. Correlations that make electrons heavier are left out.", "These are the figures of the magnetic order that is given, and can change much with that order.", "The remaining notes are on the crystal's structure and ground state.", "Without a U, r²SCAN can turn an insulating oxide or halide with moments into a metal.", "r²SCAN can give a metal moments that are too large, or that the real one lacks, and can choose the wrong order."], "caution": "The crystal's structure or ground state is in some doubt; see the notes after the results.", "values": {"plasma_frequency_eV": 1.23, "rms_fermi_velocity_1e5_m_per_s": 1.84, "resistivity_times_mean_free_path_1e-16_ohm_m2": 64.9, "lowest_plasma_frequency_eV": 0.43, "highest_plasma_frequency_eV": 1.48, "resistivity_times_mean_free_path_along_best_axis_1e-16_ohm_m2": 45.7, "resistivity_times_mean_free_path_along_worst_axis_1e-16_ohm_m2": 397, "spin_polarisation_of_current_percent": -100}, "structure": {"cell": {"a": 7.465, "c": 18.015}, "sites": [["Cs", "6c", 0, 0, 0.3856], ["Ca", "3a", 0, 0, 0], ["Zn", "9d", 0.5, 0, 0.5], ["F", "18h", 0.1281, 0.8719, 0.173], ["F", "18h", 0.1525, 0.8475, 0.9391]], "relaxed_in": "r²SCAN", "starting_structure": "a calculated one from the Alexandria database"}, "ground_state": {"method": "r²SCAN", "program": "dft", "energy_above_hull_meV_per_atom": 24, "magnetic_order": "ferromagnetic", "kind_of_order_is_decided_in_this_method": false}, "notes_on_the_results": {"notes": ["The plasma frequency is 1.48 eV in the ab plane and 0.43 along c, with a root mean square of 1.23.", "The resistivity times λ is 45.7 × 10⁻¹⁶ Ω m² in the ab plane and 397 along c, with a harmonic mean of 64.9.", "The mean plasma frequency is 0.01 eV for the majority spin and 1.23 eV for the minority spin, which add in squares. In these sums the two spins have 0.00 and 0.28 states per eV and atom. With one relaxation time, the current's spin polarisation is 100%, in favour of the minority spin.", "The remaining notes are on the crystal's structure and ground state.", "The magnetic order is undecided, since the lowest states are too close to rank with confidence.", "The ground state's Fermi level lies about 0.5 eV below a gap of about 5.8 eV, with 2 holes between them for every 18 atoms."]}, "run_times": {"this_property": ["r²SCAN single point with band energies, 5 runs (18 atoms, 400 k-points, spin-polarised): from 35 s (bands at 85 k-points) to 85 s (bands at 320 k-points) on 16 vCPUs (Intel Xeon), summing to 5.0 min.", "BoltzTraP2, band interpolation and Boltzmann transport, 3 runs (18 atoms): from 3 s (7 bands, 44 irreducible k-points) to 3 s (8 bands, 198 irreducible k-points) on 4 vCPUs (AMD EPYC), summing to 9 s.", "Together these used 81 vCPU-minutes."]}}